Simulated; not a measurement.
{"formula": "TiIrGe", "space_group": "Ima2", "property": "orbital make-up of the electronic states", "method": {"name": "r²SCAN, with Löwdin's projections of the states", "program": "our DFT code", "known_error": "In our tests on 61 crystals, our DFT code and VASP agreed within 0.05 eV on a centre and 1 point on a share nine times in ten, but another choice of orbitals often changes a share by 10 to 60% of itself, and typically moves a centre by 0.1 eV, or by 0.3 for an early metal's d and 0.7 for a metal's p."}, "notes": ["Our DFT code projects the states on free atoms' orbitals, made orthogonal by Löwdin's method, and our own script averages over energy, so counts and shares are approximate.", "A shell's centre is the mean energy of the middle 80% of its filled states, over all its element's atoms, and its marks are the means around their 10% and 90% points. Its count includes its share of the bonds, so a formally empty shell has one too.", "Energies are from the Fermi level, and states are counted down to −12 eV, or −17 for Ti 3d, Ge 4s and Ge 4p. A shell may have gaps between its marks, so its centre is a mean and needn't be a level. Weight in a distant band can pull a mark far out, and the centre too.", "Densities of states are of both spins, and are converged to about 5%, except beside narrow peaks and in dips. Those at the Fermi level are averaged over about 0.1 eV, so beside a steep edge they take in its tail.", "The rest of the states lies in shells that aren't named, such as most elements' outer s, or in no orbital, as between the atoms. Most metals' empty p shells aren't projected on, so their neighbours' counts and shares take in part of that weight.", "These states are calculated without spin–orbit coupling, which would split Ir 5d.", "The remaining notes are on the crystal's structure and ground state.", "r²SCAN can give a metal moments that are too large, or that the real one lacks, and can choose the wrong order."], "caution": "The crystal's structure or ground state is in some doubt; see the notes after the results.", "values": {"filled_shells": {"Ti 3d": {"electrons_per_atom": 2.9, "centre_eV": -2.44, "lower_mark_eV": -6.0, "upper_mark_eV": -0.3}, "Ir 5d": {"electrons_per_atom": 8.0, "centre_eV": -3.73, "lower_mark_eV": -6.1, "upper_mark_eV": -1.5}, "Ge 4s": {"electrons_per_atom": 1.4, "centre_eV": -10.26, "lower_mark_eV": -11.6, "upper_mark_eV": -5.5}, "Ge 4p": {"electrons_per_atom": 3.1, "centre_eV": -4.47, "lower_mark_eV": -6.9, "upper_mark_eV": -1.6}}, "states_at_the_fermi_level_per_eV_per_atom": 0.67, "mean_states_per_eV_per_atom_in_ranges_from_the_fermi_level": {"−1.5 to 0 eV": 0.44, "−0.3 to 0 eV": 0.55, "0 to 0.3 eV": 0.72, "0 to 1.5 eV": 0.96}, "shares_at_the_fermi_level_percent": {"Ti 3d": 56, "Ir 5d": 31, "Ge 4p": 7, "Ge 4s": 1, "the rest": 4}, "states_at_the_fermi_level_per_eV_per_atom_of_its_element": {"Ti 3d": 1.13, "Ir 5d": 0.62, "Ge 4s": 0.022, "Ge 4p": 0.15}}, "structure": {"cell": {"a": 7.398, "b": 11.243, "c": 6.534}, "sites": [["Ti", "4b", 0.25, 0.0004, 0], ["Ti", "4b", 0.25, 0.1958, 0.3731], ["Ti", "4b", 0.25, 0.7263, 0.8429], ["Ir", "4a", 0, 0, 0.3231], ["Ir", "8c", 0.0464, 0.1239, 0.703], ["Ge", "4b", 0.25, 0.5427, 0.0795], ["Ge", "8c", 0.0033, 0.1676, 0.0746]], "relaxed_in": "r²SCAN", "starting_structure": "a calculated one from the Materials Project"}, "ground_state": {"method": "r²SCAN", "program": "our DFT code", "energy_above_hull_meV_per_atom": 7, "magnetic_order": "ferromagnetic", "kind_of_order_is_decided_in_this_method": false}, "notes_on_the_results": {"notes": ["Within 1.5 eV of the Fermi level the density of states, per eV and atom and averaged over about 0.1 eV, is highest (1.27) at the upper end of that range. Within 1.5 eV of the Fermi level it is lowest (0.32) at −0.70 eV.", "The remaining notes are on the crystal's structure and ground state.", "The crystal lies 7 meV per atom above another structure of this formula, one from the Materials Project in space group Pnma.", "The magnetic order is undecided, since the lowest states are too close to rank with confidence."]}, "run_times": {"this_property": ["Our DFT code, r²SCAN single point with density of states (18 atoms, 7×7×7 k-mesh, 12×12×12 k-mesh for the density of states, spin-polarised): 5.7 min on 16 vCPUs (AMD EPYC)."]}}